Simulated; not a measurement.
{"formula": "Zr3Ni4Ge4", "space_group": "Immm", "property": "orbital make-up of the electronic states", "method": {"name": "r²SCAN, with Löwdin's projections of the states", "program": "our DFT code", "known_error": "In our tests on 61 crystals, our DFT code and VASP agreed within 0.05 eV on a centre and 1 point on a share nine times in ten, but another choice of orbitals often changes a share by 10 to 60% of itself, and typically moves a centre by 0.1 eV, or by 0.3 for an early metal's d and 0.7 for a metal's p."}, "notes": ["Our DFT code projects the states on free atoms' orbitals, made orthogonal by Löwdin's method, and our own script averages over energy, so counts and shares are approximate.", "A shell's centre is the mean energy of the middle 80% of its filled states, over all its element's atoms, and its marks are the means around their 10% and 90% points. Its count includes its share of the bonds, so a formally empty shell has one too.", "Energies are from the Fermi level, and states are counted down to −12 eV, or −17 for Zr 4d, Ge 4s and Ge 4p. A shell may have gaps between its marks, so its centre is a mean and needn't be a level. Weight in a distant band can pull a mark far out, and the centre too.", "Densities of states are of both spins, and are converged to about 5%, except beside narrow peaks and in dips. Those at the Fermi level are averaged over about 0.1 eV, so beside a steep edge they take in its tail.", "The rest of the states lies in shells that aren't named, such as most elements' outer s, or in no orbital, as between the atoms. Most metals' empty p shells aren't projected on, so their neighbours' counts and shares take in part of that weight."], "structure": {"cell": {"a": 3.92, "b": 6.5, "c": 12.926}, "sites": [["Zr", "2a", 0, 0, 0], ["Zr", "4j", 0.5, 0, 0.3719], ["Ni", "8l", 0, 0.3009, 0.3226], ["Ge", "4h", 0, 0.1994, 0.5], ["Ge", "4i", 0, 0, 0.2133]], "relaxed_in": "r²SCAN", "starting_structure": "a calculated one from the Materials Cloud three-dimensional crystals database, as copied in the data set Massive Atomic Diversity"}, "values": {"filled_shells": {"Zr 4d": {"electrons_per_atom": 3.1, "centre_eV": -2.77, "lower_mark_eV": -7.2, "upper_mark_eV": -0.6}, "Ni 3d": {"electrons_per_atom": 8.9, "centre_eV": -2.29, "lower_mark_eV": -3.9, "upper_mark_eV": -1.0}, "Ge 4s": {"electrons_per_atom": 1.3, "centre_eV": -9.69, "lower_mark_eV": -11.1, "upper_mark_eV": -5.9}, "Ge 4p": {"electrons_per_atom": 3.1, "centre_eV": -3.8, "lower_mark_eV": -6.2, "upper_mark_eV": -1.3}}, "states_at_the_fermi_level_per_eV_per_atom": 0.28, "mean_states_per_eV_per_atom_in_ranges_from_the_fermi_level": {"−1.5 to 0 eV": 0.7, "−0.3 to 0 eV": 0.3, "0 to 0.3 eV": 0.45, "0 to 1.5 eV": 0.46}, "shares_at_the_fermi_level_percent": {"Ni 3d": 48, "Zr 4d": 29, "Ge 4p": 18, "Ge 4s": 2, "the rest": 4}, "states_at_the_fermi_level_per_eV_per_atom_of_its_element": {"Zr 4d": 0.3, "Ni 3d": 0.37, "Ge 4s": 0.013, "Ge 4p": 0.14}}, "ground_state": {"method": "r²SCAN", "program": "our DFT code", "energy_above_hull_meV_per_atom": 0, "magnetic_order": "none"}, "notes_on_the_results": {"notes": ["Within 1.5 eV of the Fermi level the density of states, per eV and atom and averaged over about 0.1 eV, is highest (1.46) at the lower end of that range. Within 1.5 eV of the Fermi level it is lowest (0.20) at −0.10 eV."]}, "run_times": {"this_property": ["Our DFT code, r²SCAN single point with density of states (11 atoms, 10×10×10 k-mesh, 18×18×18 k-mesh for the density of states): 48 s on 16 vCPUs (AMD EPYC)."]}}